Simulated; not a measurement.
{"formula": "TlLa3O6", "space_group": "Cmc2_1", "property": "band gap", "method": {"name": "HSE06, without phonons or spin–orbit coupling, but for the values that name the coupling", "program": "dft", "known_error": "In our tests on 150 semiconductors to which it gave 1 to 4 eV, HSE06 missed the measured gap by 0.3 eV on average, and was up to about 1 eV too narrow in ionic ones."}, "notes": ["HSE06's band edges were sought on its k-mesh, at points where the ground state's bands lie at or near their edges, and where its own levels pointed to a narrower gap. So a place that symmetry doesn't fix is usually taken from those bands, and is only rough.", "The change that spin–orbit coupling makes to the gap is from HSE06 made self-consistent with it.", "Coordinates of k are in the reciprocal axes of the conventional cell."], "structure": {"cell": {"a": 9.492, "b": 11.925, "c": 5.889}, "sites": [["Tl", "4a", 0, 0.1786, 0], ["La", "4a", 0, 0.3975, 0.4349], ["La", "8b", 0.1982, 0.1077, 0.483], ["O", "4a", 0, 0.0258, 0.1968], ["O", "4a", 0, 0.2198, 0.6543], ["O", "8b", 0.1595, 0.4855, 0.7106], ["O", "8b", 0.1617, 0.2645, 0.2049]], "relaxed_in": "r²SCAN", "starting_structure": "a calculated one from the Open Quantum Materials Database"}, "values": {"band_gap_eV": 3.16, "gap_type": "indirect", "valence_top_at": "near k = (0, 0.56, 0)", "conduction_bottom_at": "Γ", "least_direct_gap_eV": 3.27, "least_direct_gap_at": "Γ", "band_gap_with_spin_orbit_eV": 3.13, "least_direct_gap_with_spin_orbit_eV": 3.28}, "ground_state": {"method": "r²SCAN", "program": "dft", "energy_above_hull_meV_per_atom": 0, "band_gap_eV": 2.17, "band_gap_with_spin_orbit_eV": 2.15, "magnetic_order": "none"}, "notes_on_the_results": {"notes": ["At their nearest, the two edges' k-points lie 0.29 Å⁻¹ apart."]}, "run_times": {"this_property": ["HSE06 single point with band energies, 2 runs (20 atoms): 37 s (3×3×3 k-mesh, bands at 1 k-point) and 63 s (36 k-points, bands at 6 k-points) on 16 vCPUs (AMD EPYC).", "HSE06+SOC single point with band energies (20 atoms, 3×3×3 k-mesh, bands at 1 k-point): 3.1 min on 32 vCPUs (Intel Xeon).", "Together these used 2.1 vCPU-hours."]}}